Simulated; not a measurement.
{"formula": "NiPd3Se4", "space_group": "P4_2/m", "property": "optical response and colour of a metal", "method": {"name": "r²SCAN", "program": "dft", "known_error": "In our tests on 21 metals, its reflectance near 633 nm missed the measured one by 4 percentage points in the median, but by 19 to 28 in copper, TiN and AuAl₂, and in an earlier test by 38 in VN."}, "notes": ["The spectrum is that of independent particles, without local fields or spin–orbit coupling. The free electrons' damping isn't calculated, but taken as 0.1 eV. The transitions between bands are smeared by 0.1 eV, and their lifetimes, which would smooth peaks and dips, are left out.", "A reflectance is a flat surface's at normal incidence, and the colour is that of its mirror reflection in daylight. They and ε are means over polarisations. The film is free-standing and has that mean ε, and the sunlight is AM1.5G. The sphere is far smaller than the wavelength, and a value for a range is a mean over photon energy."], "caution": "Some of these results are doubtful; see the notes after them.", "values": {"unscreened_plasma_energy_of_free_electrons_eV": null, "polarisation_of_plasmon_and_onset": "none, as they are those of the mean ε", "lowest_plasmon_eV": null, "interband_onset_eV": null, "reflectance_percent": {"450 nm": 47, "550 nm": 46, "633 nm": 48, "650 nm": 48}, "permittivity_at_633_nm": {"ε1": 7.9, "ε2": 18}, "interband_ε2": {"0.5 eV": 5.0, "0.75 eV": 12, "1 eV": 16, "1.25 eV": 20, "1.5 eV": 22, "2 eV": 18, "3 eV": 12, "5 eV": 7.2}, "colour_CIELAB": {"L*": 74, "a*": 1, "b*": 0, "C*": 1}, "sunlight_absorbed_by_an_opaque_piece_percent": 52, "daylight_through_a_10_nm_film_percent": 26, "width_of_hyperbolic_range_eV": 0.0, "absorption_of_a_small_sphere_in_water_um2_per_um3": {"400 to 700 nm": 15, "700 to 1350 nm": 3.6}, "mean_interband_ε2_from_800_to_2500_nm": 16}, "structure": {"cell": {"a": 6.717, "c": 6.877}, "sites": [["Ni", "2c", 0, 0.5, 0], ["Pd", "2e", 0, 0, 0.25], ["Pd", "4j", 0.4596, 0.261, 0], ["Se", "8k", 0.181, 0.3195, 0.2244]], "relaxed_in": "r²SCAN", "starting_structure": "a calculated one, made by putting other elements into a structure from the Materials Project or the Crystallography Open Database and relaxing it with the learned potential PET-OMat"}, "ground_state": {"method": "r²SCAN", "program": "dft", "energy_above_hull_meV_per_atom": 5, "magnetic_order": "none"}, "notes_on_the_results": {"notes": ["In this method it is a semimetal, whose few free carriers depend on how the Fermi level is smeared. Their plasma energy comes out about 0.3 eV (0.4 across c and 0.3 along c), which is too rough to count as a value, and the plasmon gets none either.", "Up to 8 eV, the mean ε₂ of the transitions between bands has a local peak of 23 at 1.4 eV. It is already over 1 at 0.3 eV, the lowest energy that is looked at, so no onset is given.", "The absorption of a small sphere of it in water has no strong, clear peak between 0.5 and 5 eV, but rises to 61 μm² per μm³ by 5 eV. The sphere's plasmon needs ε₁ near −3.5 and a small ε₂.", "From 5.55 eV to 6.56 eV, ε₁ is negative for one polarisation and positive for another, and that is the widest of several such stretches. But to count as hyperbolic it has to be larger in size than ε₂ in both, and no such range is 0.05 eV wide. Within that stretch it comes nearest at 6.04 eV, where ε is −0.76 + 4.9i across c and 0.62 + 5.0i along c.", "The remaining notes are on the crystal's structure and ground state.", "The ground state's bands, in r²SCAN, touch or overlap only slightly, and that functional can close a real gap."]}, "run_times": {"this_property": ["r²SCAN single point with independent-particle optics (16 atoms, 200 k-points, 100-point k-mesh for the optics, 267 bands, k·p interpolation between the k-points): 4.0 min on 4 vCPUs (Intel Xeon)."]}}